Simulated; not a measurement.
{"formula": "Y5MgIn3", "space_group": "P6_3/mcm", "property": "plasma frequency and Fermi velocity", "method": {"name": "r²SCAN", "program": "The DFT code and BoltzTraP2 26.3.1", "known_error": "In our tests on 28 metals, its plasma frequencies missed the measured ones by 13% in the median and were mostly too high, most of all in the magnets Fe and FeSn, at 1.7 and 2.6 times the measured."}, "notes": ["BoltzTraP2 interpolated the bands from 1785 irreducible k-points. The sums over the Fermi surface are at 300 K, without spin–orbit coupling. The plasma frequency is Drude's, unscreened. All electrons are taken to have one mean free path λ, which isn't calculated. Correlations that make electrons heavier are left out.", "These are the figures of the magnetic order that is given, and can change much with that order."], "caution": "The crystal's structure or ground state is in some doubt; see the notes after the results.", "values": {"plasma_frequency_eV": 1.87, "rms_fermi_velocity_1e5_m_per_s": 2.6, "resistivity_times_mean_free_path_1e-16_ohm_m2": 40.4, "lowest_plasma_frequency_eV": 1.43, "highest_plasma_frequency_eV": 2.53, "resistivity_times_mean_free_path_along_best_axis_1e-16_ohm_m2": 23.6, "resistivity_times_mean_free_path_along_worst_axis_1e-16_ohm_m2": 62.9, "spin_polarisation_of_current_percent": 14}, "structure": {"cell": {"a": 9.284, "c": 6.649}, "sites": [["Y", "4d", "1/3", "2/3", 0], ["Y", "6g", 0.3004, 0, 0.25], ["Mg", "2b", 0, 0, 0], ["In", "6g", 0.6395, 0, 0.25]], "relaxed_in": "r²SCAN", "starting_structure": "a calculated one from the Open Quantum Materials Database"}, "ground_state": {"method": "r²SCAN", "program": "dft", "energy_above_hull_meV_per_atom": 9, "magnetic_order": "ferromagnetic", "kind_of_order_is_decided_in_this_method": false}, "notes_on_the_results": {"notes": ["The plasma frequency is 1.43 eV in the ab plane and 2.53 along c, with a root mean square of 1.87.", "The resistivity times λ is 62.9 × 10⁻¹⁶ Ω m² in the ab plane and 23.6 along c, with a harmonic mean of 40.4.", "The mean plasma frequency is 1.41 eV for the majority spin and 1.23 eV for the minority spin, which add in squares. In these sums the two spins have 0.35 and 0.20 states per eV and atom, with root-mean-square velocities of 2.45 and 2.83 × 10⁵ m/s. With one relaxation time, the current's spin polarisation is 14%, in favour of the majority spin.", "The remaining notes are on the crystal's structure and ground state.", "The magnetic order is undecided, since the lowest states are too close to rank with confidence. DFT often gives a metal weak moments that the real one lacks, so this one's may not be real."]}, "run_times": {"this_property": ["r²SCAN single point with band energies, 13 runs (18 atoms, 288 k-points, spin-polarised): from 34 s (bands at 20 k-points) to 3.1 min (bands at 320 k-points) on 16 vCPUs, summing to 23 min.", "BoltzTraP2, band interpolation and Boltzmann transport, 6 runs (18 atoms, 20 bands): from 4 s (20 irreducible k-points) to 42 s (1,785 irreducible k-points) on 4 vCPUs, summing to 71 s.", "Together these used 6.2 vCPU-hours."]}}